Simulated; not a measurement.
{"formula": "CrMnAl24", "space_group": "C2/m", "property": "orbital make-up of the electronic states", "method": {"name": "r²SCAN, with Löwdin's projections of the states", "program": "our DFT code", "known_error": "In our tests on 61 crystals, our DFT code and VASP agreed within 0.05 eV on a centre and 1 point on a share nine times in ten, but another choice of orbitals often changes a share by 10 to 60% of itself, and typically moves a centre by 0.1 eV, or by 0.3 for an early metal's d and 0.7 for a metal's p."}, "notes": ["Our DFT code projects the states on free atoms' orbitals, made orthogonal by Löwdin's method, and our own script averages over energy, so counts and shares are approximate.", "A shell's centre is the mean energy of the middle 80% of its filled states, over all its element's atoms, and its marks are the means around their 10% and 90% points. Its count includes its share of the bonds, so a formally empty shell has one too.", "Energies are from the Fermi level, and states are counted down to −12 eV, or −17 for Cr 3d and Al 3p. A shell may have gaps between its marks, so its centre is a mean and needn't be a level. Weight in a distant band can pull a mark far out, and the centre too.", "Densities of states are of both spins, and are converged to about 5%, except beside narrow peaks and in dips. Those at the Fermi level are averaged over about 0.1 eV, so beside a steep edge they take in its tail.", "The rest of the states lies in shells that aren't named, such as most elements' outer s, or in no orbital, as between the atoms. Most metals' empty p shells aren't projected on, so their neighbours' counts and shares take in part of that weight.", "The remaining notes are on the crystal's structure and ground state.", "r²SCAN puts the magnetic metals Cr, Fe and Co too low in energy beside many of their compounds, so one that has been made can seem unstable, most of all where that element is among its competing phases.", "r²SCAN can give a metal moments that are too large, or that the real one lacks, and can choose the wrong order."], "structure": {"cell": {"a": 10.559, "b": 7.459, "c": 10.549, "beta": 89.97}, "sites": [["Cr", "2a", 0, 0, 0], ["Mn", "2d", 0, 0.5, 0.5], ["Al", "4i", 0.058, 0, 0.245], ["Al", "4i", 0.2444, 0, 0.0585], ["Al", "4i", 0.2545, 0, 0.4412], ["Al", "4i", 0.4408, 0, 0.2549], ["Al", "8j", 0.093, 0.196, 0.5931], ["Al", "8j", 0.0933, 0.3036, 0.0932], ["Al", "8j", 0.1516, 0.1866, 0.8484], ["Al", "8j", 0.1522, 0.3138, 0.3477]], "relaxed_in": "r²SCAN", "starting_structure": "a calculated one from the Materials Project"}, "values": {"filled_shells": {"Cr 3d": {"electrons_per_atom": 5.6, "centre_eV": -1.61, "lower_mark_eV": -4.2, "upper_mark_eV": -0.4}, "Mn 3d": {"electrons_per_atom": 6.1, "centre_eV": -1.96, "lower_mark_eV": -4.0, "upper_mark_eV": -0.5}, "Al 3p": {"electrons_per_atom": 2.1, "centre_eV": -4.07, "lower_mark_eV": -8.6, "upper_mark_eV": -0.8}}, "states_at_the_fermi_level_per_eV_per_atom": 0.25, "mean_states_per_eV_per_atom_in_ranges_from_the_fermi_level": {"−1.5 to 0 eV": 0.48, "−0.3 to 0 eV": 0.34, "0 to 0.3 eV": 0.28, "0 to 1.5 eV": 0.36}, "shares_at_the_fermi_level_percent": {"Al 3p": 56, "Cr 3d": 11, "Mn 3d": 8, "the rest": 24}, "states_at_the_fermi_level_per_eV_per_atom_of_its_element": {"Cr 3d": 0.72, "Mn 3d": 0.51, "Al 3p": 0.15}}, "ground_state": {"method": "r²SCAN", "program": "our DFT code", "energy_above_hull_meV_per_atom": 11, "magnetic_order": "antiferromagnetic"}, "notes_on_the_results": {"notes": ["Within 1.5 eV of the Fermi level the density of states, per eV and atom and averaged over about 0.1 eV, is highest (0.60) at −0.90 eV. Within 1.5 eV of the Fermi level it is lowest (0.22) at +0.45 eV."]}, "run_times": {"this_property": ["Our DFT code, r²SCAN single point with density of states, 2 runs (52 atoms, 441-point k-mesh for the density of states, spin-polarised): 7.8 min (80 k-points) and 11 min (175 k-points) on 16 vCPUs (AMD EPYC)."]}}